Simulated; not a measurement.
{"formula": "Ru3ZnAl4", "space_group": "P4/mmm", "property": "Bader charges", "method": {"name": "r²SCAN, with Bader's analysis of the density", "program": "our DFT code", "known_error": "In our tests on over 100 crystals, our DFT code's and VASP's mean charges of an element differed by 0.01 e in the median, and by about 0.3 e at most, in perchlorates, where our DFT code's match a calculation with all the electrons."}, "notes": ["Sites are numbered by element in the order of the structure's list, and are given only where an element's atoms differ by 0.05 e or more.", "A Bader charge is not an oxidation state: in a salt it's usually smaller, and in an alloy it also counts how the atoms share the space.", "Our own script averages the atoms' charges, and gives any maximum of the density on a bond between two like atoms of a non-metal or metalloid to those atoms.", "Electrons between the atoms, as in an electride, count as an atom's unless the density has a maximum there."], "structure": {"cell": {"a": 4.234, "c": 6.028}, "sites": [["Ru", "1a", 0, 0, 0], ["Ru", "1b", 0, 0, 0.5], ["Ru", "1c", 0.5, 0.5, 0], ["Zn", "1d", 0.5, 0.5, 0.5], ["Al", "4i", 0, 0.5, 0.2334]], "relaxed_in": "r²SCAN", "starting_structure": "a calculated one from the Alexandria database"}, "values": {"mean_charges_e": {"Ru": -2.46, "Zn": -0.42, "Al": 1.95}, "charges_of_unlike_sites_e": {"Ru1": -2.43, "Ru2": -2.3, "Ru3": -2.65}, "mean_basin_volumes_Å3": {"Ru": 23.4, "Zn": 15.1, "Al": 5.7}}, "ground_state": {"method": "r²SCAN", "program": "our DFT code", "energy_above_hull_meV_per_atom": 54, "magnetic_order": "none"}, "run_times": {"this_property": ["Our DFT code, r²SCAN single point with Bader charges (8 atoms, 810 k-points): 18 s on 4 vCPUs (AMD EPYC)."]}}